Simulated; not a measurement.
{"formula": "Hf4IrPd", "space_group": "P4/mcc", "property": "relaxed structure and formation energy", "method": {"name": "r²SCAN", "program": "dft", "known_error": "On alloys and other crystals with few anions or none in our tests, it missed measured formation enthalpies by 0.05 eV per atom and volumes by 1.5% on average. Its competing phases and elements may have used any of our builds. Put on one zero, their energies agreed within 0.13 meV per atom in nine of ten, but about one magnetic run in fifty ended in another state."}, "notes": ["A learned potential took the relaxation's first steps, and DFT finished it. No distortion of lower symmetry was looked for, except any that an order of spins or orbitals brings, so the crystal may be unstable against one.", "The values with spin–orbit coupling rest on a further run, with no atom moved. All the others leave it out.", "The hull is built from a list of measured and predicted phases of these elements, in the same method. Most of those were relaxed by a learned potential and then loosely by DFT, which in a few left the potential's cell as it was.", "In our tests the cohesive energies of 22 transition metals missed by 0.4 eV per atom on average, and a compound carries its elements' errors in proportion.", "The states at the Fermi level are averaged over about 0.1 eV.", "The formation energy is relative to hcp Hf, fcc Ir and fcc Pd (ferromagnetic in r²SCAN, unlike the real metal; the moments lower that metal by about 10 meV per Pd atom).", "Our list of phases has no other structure of this formula, so none was compared."], "structure": {"cell": {"a": 6.514, "c": 5.565}, "sites": [["Hf", "8m", 0.1592, 0.3298, 0], ["Ir", "2a", 0, 0, 0.25], ["Pd", "2c", 0.5, 0.5, 0.25]], "relaxed_in": "r²SCAN", "before_relaxation": {"source": "a guess, made by putting other elements into a known structure and scaling its cell", "space_group": "P4/mcc", "cell": {"a": 6.57, "c": 5.48}, "sites": [["Hf", "8m", 0.1522, 0.3242, 0], ["Ir", "2a", 0, 0, 0.25], ["Pd", "2c", 0.5, 0.5, 0.25]]}}, "values": {"formation_energy_eV_per_atom": -0.592, "energy_above_hull_meV_per_atom": 71, "cohesive_energy_eV_per_atom": 6.7, "band_gap_eV": 0.0, "states_at_fermi_level_per_eV_per_atom": 0.95, "unenhanced_sommerfeld_coefficient_mJ_per_K2_per_mol_of_atoms": 2.25, "density_g_per_cm3": 14.24, "volume_Å3_per_atom": 19.68, "magnetic_order": "none", "formation_energy_with_spin_orbit_eV_per_atom": -0.601, "band_gap_with_spin_orbit_eV": 0.0, "states_at_fermi_level_with_spin_orbit_per_eV_per_atom": 0.95, "dimensions_of_bonding": 3, "is_polar": false, "nearest_neighbours_Å": {"Hf–Ir": 2.76, "Pd–Pd": 2.78}, "neighbours": {"Hf": "2 Ir at 2.76 Å, 2 Pd at 2.84 Å and 11 Hf at 3.04 to 3.56 Å", "Ir": "8 Hf at 2.76 Å and 2 Ir at 2.78 Å", "Pd": "2 Pd at 2.78 Å and 8 Hf at 2.84 Å"}, "lowest_mixture_of_other_formulas": [{"formula": "Hf2Ir", "space_group": "Pnma", "share_of_atoms": 0.5, "formation_energy_eV_per_atom": -0.812, "structure_is_from": "OQMD"}, {"formula": "Hf2Pd", "space_group": "I4/mmm", "share_of_atoms": 0.5, "formation_energy_eV_per_atom": -0.514, "structure_is_from": "the Materials Project"}], "energy_above_that_mixture_meV_per_atom": 71}, "notes_on_the_results": {"notes": ["No lower state came from starting with parallel or opposed spins."]}, "run_times": {"relaxation_and_ground_state": ["The learned potential PET-MAD, first guess at the structure, which DFT may not use (12 atoms): 12 s on 4 vCPUs (Intel Xeon).", "r²SCAN single point, 15 runs (12 atoms): from 16 s (128 k-points, light settings) to 88 s (128 k-points, spin-polarised, light settings) on 4 vCPUs (Intel Xeon), summing to 11 min.", "r²SCAN single point, 3 runs (spin-polarised, light settings): from 24 s (24 atoms, 64 k-points) to 31 s (12 atoms, 128 k-points) on 16 vCPUs, summing to 85 s.", "r²SCAN relaxation (12 atoms, 160 k-points, 6 steps): 14 s on 16 vCPUs (Intel Xeon).", "r²SCAN single point with band energies (12 atoms, 180 k-points, bands at 106 k-points): 23 s on 16 vCPUs (Intel Xeon).", "r²SCAN single point with density of states (12 atoms, 108 k-points, 864-point k-mesh for the density of states): 21 s on 16 vCPUs (Intel Xeon).", "r²SCAN+SOC single point with density of states (12 atoms, 108 k-points, 864-point k-mesh for the density of states): 75 s on 16 vCPUs (Intel Xeon).", "Together these used 1.7 vCPU-hours."]}}